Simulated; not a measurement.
{"material": "amorphous Al₀.₉Sc₀.₁O₁.₅ on Ge", "family": "amorphous insulators on silicon, germanium and other cubic channels", "design": {"channel": "Ge", "host": "Al", "guest": "Sc", "share": 0.1, "nitrogen": 0}, "what": "one cell of amorphous Al₀.₉Sc₀.₁O₁.₅", "formula": "Al45Sc5O75", "method": "Quenched from the melt with the learned potential PET-MAD, which also gave the vibrations, and relaxed with its cell in r²SCAN (our DFT code). The gap with vibrations is from one snapshot, so its difference from the gap at rest is noisy. A gap is at Γ. It passes over one filled level for every 20 anions, and up to as many empty ones that are spread over fewer than ten atoms. Our DFT code is version 0.2.0, and VASP is version 6.6.1, in our patched build r10. PET-MAD gives forces in two ways, as the gradient of its energy and by a quicker direct prediction, which needn't agree with it. This cell was quenched with the gradient, and the glasses in the method's own check against measurements with the direct forces. The optical permittivity is from r²SCAN in VASP.", "check_against_measurements": {"summary": "This method failed its check, against internal photoemission from one group on 12 channels and photoemission from seven groups on silicon. Between channels, a change in the insulator's conduction edge over the channel's valence edge was 0.68 eV off (root mean square), where 0.5 was allowed and predicting no change gives 0.70. A change of insulator was 0.69 eV off for electrons, against 0.64, and 0.87 for holes, against 0.92. Without silica, both were about twice as far off as predicting no change. Against internal photoemission, the conduction edges of insulators other than silica lay 0.5 eV too low on silicon, on average, and 0.5 eV too high on germanium. Barriers for holes were 0.7 eV too high on average, and Al₂O₃'s and HfO₂'s on silicon 0.9 to 2.3 eV too high. Nine of the alloy channels weren't compared, SiGe among them. The channel's gap, which the barrier for electrons subtracts, is unchecked, as are the density, the permittivity and the bonds.", "properties": {}}, "caveats": ["By our own rule, a cell is partly crystallised if its cations' strongest Bragg peak is over half a perfect crystal's. Glassy ones have 0.15 to 0.4 of it, and some lie between.", "The hybrid's gaps of these glasses can miss those of real films by about 2 eV either way. Silica's is 9.9 eV against a measured 8.9 (Afanas'ev and Stesmans, 2000)."], "quench_ps": 14.1, "partly_crystallised": false, "density_g_cm3": 3.1, "optical_permittivity_zz": 2.889, "gap_ev": {"r2scan": 4.354, "hse06": 5.458, "dielectric_dependent_pbe0": 7.172, "dielectric_dependent_pbe0_with_vibrations": 6.878}, "cations": {"Al": {"anions_around": 4.533, "median_bond_angstrom": 1.804}, "Sc": {"anions_around": 6.0, "median_bond_angstrom": 2.132}}, "largest_force_left_ev_angstrom": 0.041, "structure_from_learned_potential": {"lattice_angstrom": [[11.23, 0.0, 0.0], [0.0, 11.23, 0.0], [0.0, 0.0, 11.23]], "sites_fractional": [["O", 0.3243, 0.0632, 0.3833], ["O", 0.1405, 0.6905, 0.7947], ["O", 0.3299, 0.5489, 0.7583], ["O", 0.5154, 0.3975, 0.8055], ["Al", 0.2805, 0.2243, 0.6492], ["O", 0.9791, 0.7008, 0.9922], ["Al", 0.4157, 0.1854, 0.4237], ["O", 0.6662, 0.6245, 0.7179], ["Al", 0.4777, 0.3469, 0.0448], ["O", 0.2924, 0.3875, 0.6061], ["O", 0.8643, 0.7603, 0.6578], ["O", 0.7272, 0.7939, 0.8861], ["Al", 0.484, 0.0722, 0.9226], ["O", 0.0097, 0.8966, 0.7968], ["Al", 0.6814, 0.1664, 0.0119], ["O", 0.4236, 0.1842, 0.5858], ["Al", 0.7458, 0.55, 0.3327], ["Al", 0.3112, 0.6865, 0.8434], ["Al", 0.0643, 0.9199, 0.1539], ["Al", 0.2753, 0.7995, 0.5109], ["Al", 0.3336, 0.95, 0.7345], ["Sc", 0.322, 0.9157, 0.2803], ["Al", 0.7515, 0.2669, 0.7925], ["Al", 0.5748, 0.5769, 0.1723], ["O", 0.8928, 0.3918, 0.5239], ["Al", 0.6576, 0.0732, 0.4027], ["Al", 0.963, 0.8819, 0.6379], ["O", 0.7349, 0.5809, 0.1651], ["Al", 0.8248, 0.7436, 0.4839], ["O", 0.0692, 0.1237, 0.8942], ["O", 0.4635, 0.031, 0.7727], ["Al", 0.536, 0.8724, 0.4768], ["O", 0.6061, 0.4233, 0.1054], ["O", 0.1266, 0.2198, 0.2781], ["Sc", 0.8908, 0.6835, 0.1655], ["O", 0.6545, 0.1578, 0.7541], ["Al", 0.1098, 0.6706, 0.6409], ["Al", 0.2175, 0.3676, 0.4693], ["O", 0.5794, 0.0163, 0.5341], ["O", 0.3545, 0.4153, 0.9809], ["O", 0.9044, 0.4903, 0.0621], ["O", 0.2207, 0.0701, 0.73], ["Al", 0.2259, 0.1643, 0.9028], ["Al", 0.5462, 0.1057, 0.659], ["O", 0.794, 0.0302, 0.3097], ["O", 0.0696, 0.0098, 0.3991], ["O", 0.1067, 0.8263, 0.5834], ["O", 0.4194, 0.7782, 0.4068], ["O", 0.1037, 0.4498, 0.9246], ["O", 0.7471, 0.3058, 0.952], ["O", 0.4465, 0.3306, 0.1986], ["Al", 0.1086, 0.152, 0.141], ["Al", 0.4431, 0.6176, 0.3853], ["O", 0.9107, 0.2632, 0.7981], ["O", 0.1997, 0.2386, 0.039], ["O", 0.01, 0.8071, 0.2425], ["O", 0.7089, 0.2004, 0.1647], ["O", 0.406, 0.5778, 0.2068], ["O", 0.5552, 0.1852, 0.3527], ["Sc", 0.9146, 0.0709, 0.4638], ["O", 0.0952, 0.4329, 0.4034], ["Al", 0.3314, 0.4276, 0.2659], ["Al", 0.273, 0.9142, 0.0064], ["Al", 0.3808, 0.6876, 0.0913], ["O", 0.2045, 0.8244, 0.3724], ["Al", 0.7363, 0.8841, 0.2642], ["O", 0.175, 0.2146, 0.527], ["O", 0.357, 0.8415, 0.1198], ["Al", 0.5962, 0.6988, 0.9225], ["O", 0.3701, 0.8888, 0.5967], ["O", 0.2003, 0.008, 0.1702], ["O", 0.7806, 0.859, 0.1156], ["O", 0.6984, 0.3869, 0.342], ["O", 0.286, 0.8577, 0.8523], ["O", 0.8987, 0.8904, 0.4827], ["O", 0.3311, 0.0565, 0.9629], ["Sc", 0.9227, 0.424, 0.6984], ["O", 0.9037, 0.2409, 0.3271], ["Al", 0.8032, 0.3071, 0.4311], ["Al", 0.1749, 0.125, 0.3926], ["Al", 0.3645, 0.4121, 0.8218], ["Al", 0.6031, 0.2992, 0.2471], ["O", 0.1943, 0.4359, 0.1809], ["O", 0.9791, 0.0474, 0.1552], ["O", 0.7875, 0.7469, 0.3217], ["Al", 0.3471, 0.5364, 0.5997], ["Al", 0.2034, 0.4003, 0.0298], ["O", 0.5255, 0.2113, 0.9859], ["Al", 0.8626, 0.148, 0.2041], ["O", 0.1195, 0.8823, 0.0114], ["O", 0.4682, 0.7166, 0.8452], ["Al", 0.9877, 0.5493, 0.943], ["O", 0.6773, 0.5552, 0.9263], ["O", 0.9638, 0.2472, 0.0947], ["O", 0.9825, 0.6869, 0.4535], ["Al", 0.0446, 0.8332, 0.4033], ["Al", 0.0634, 0.0423, 0.761], ["O", 0.7556, 0.1698, 0.4909], ["Al", 0.6362, 0.4866, 0.7886], ["O", 0.97, 0.045, 0.6371], ["O", 0.8957, 0.5671, 0.8143], ["Al", 0.9776, 0.5244, 0.4616], ["O", 0.7635, 0.5889, 0.4906], ["O", 0.2525, 0.6584, 0.5723], ["Sc", 0.0221, 0.379, 0.2472], ["O", 0.2727, 0.6546, 0.9915], ["Al", 0.7507, 0.4632, 0.0378], ["O", 0.4887, 0.5828, 0.5447], ["O", 0.5874, 0.5935, 0.3291], ["O", 0.6529, 0.7833, 0.527], ["Al", 0.6327, 0.635, 0.5669], ["O", 0.5972, 0.9302, 0.3329], ["O", 0.9063, 0.5185, 0.3093], ["Al", 0.0713, 0.7885, 0.8965], ["Al", 0.746, 0.9274, 0.9797], ["O", 0.8175, 0.0804, 0.966], ["O", 0.3246, 0.3016, 0.3757], ["O", 0.0384, 0.5352, 0.616], ["Al", 0.9328, 0.1992, 0.9441], ["O", 0.6103, 0.009, 0.9895], ["O", 0.2903, 0.27, 0.8034], ["O", 0.5398, 0.6908, 0.07], ["O", 0.3256, 0.5145, 0.4052], ["O", 0.7407, 0.3995, 0.7148], ["Al", 0.7995, 0.6895, 0.7801]]}, "structure_after_r2scan": {"lattice_angstrom": [[11.249, 0.004, -0.028], [0.004, 11.05, 0.035], [-0.028, 0.035, 11.371]], "sites_fractional": [["O", 0.3249, 0.0605, 0.3835], ["O", 0.1403, 0.6903, 0.7971], ["O", 0.3294, 0.5514, 0.7661], ["O", 0.5152, 0.3978, 0.7969], ["Al", 0.2817, 0.2282, 0.6483], ["O", 0.9776, 0.7033, 0.9884], ["Al", 0.4183, 0.1824, 0.4255], ["O", 0.6662, 0.6251, 0.7168], ["Al", 0.4768, 0.3436, 0.0485], ["O", 0.2985, 0.3926, 0.6048], ["O", 0.863, 0.7617, 0.6562], ["O", 0.7273, 0.7935, 0.8859], ["Al", 0.4835, 0.0707, 0.9222], ["O", 0.0086, 0.8997, 0.7948], ["Al", 0.6818, 0.1646, 0.0126], ["O", 0.4237, 0.1828, 0.5859], ["Al", 0.7464, 0.5562, 0.3321], ["Al", 0.3098, 0.6895, 0.85], ["Al", 0.0628, 0.919, 0.1535], ["Al", 0.2667, 0.8029, 0.5175], ["Al", 0.3255, 0.9515, 0.7423], ["Sc", 0.3186, 0.9116, 0.2834], ["Al", 0.7512, 0.2606, 0.7902], ["Al", 0.574, 0.5775, 0.1736], ["O", 0.8948, 0.3888, 0.5235], ["Al", 0.6606, 0.0725, 0.4015], ["Al", 0.9639, 0.8831, 0.6368], ["O", 0.7333, 0.5812, 0.1657], ["Al", 0.8259, 0.7425, 0.4842], ["O", 0.067, 0.1256, 0.8977], ["O", 0.4598, 0.03, 0.7745], ["Al", 0.5445, 0.8694, 0.4659], ["O", 0.6056, 0.4213, 0.1055], ["O", 0.1281, 0.22, 0.2761], ["Sc", 0.8904, 0.6813, 0.1601], ["O", 0.6561, 0.1496, 0.7491], ["Al", 0.113, 0.6671, 0.6461], ["Al", 0.2284, 0.3798, 0.4662], ["O", 0.5763, 0.0137, 0.5299], ["O", 0.3567, 0.4133, 0.9812], ["O", 0.9, 0.4951, 0.0591], ["O", 0.2159, 0.0748, 0.7361], ["Al", 0.2235, 0.1671, 0.9013], ["Al", 0.5434, 0.0988, 0.6583], ["O", 0.7968, 0.0298, 0.3079], ["O", 0.073, 0.0112, 0.3986], ["O", 0.1047, 0.8225, 0.5848], ["O", 0.4201, 0.7815, 0.4101], ["O", 0.1004, 0.4496, 0.926], ["O", 0.7488, 0.3035, 0.949], ["O", 0.4469, 0.3253, 0.1986], ["Al", 0.109, 0.1543, 0.1395], ["Al", 0.4425, 0.6175, 0.3887], ["O", 0.9105, 0.2587, 0.7976], ["O", 0.1994, 0.2407, 0.0378], ["O", 0.009, 0.8051, 0.2422], ["O", 0.7098, 0.1999, 0.1635], ["O", 0.4086, 0.5731, 0.202], ["O", 0.5563, 0.184, 0.3526], ["Sc", 0.919, 0.0741, 0.4622], ["O", 0.0982, 0.4345, 0.4034], ["Al", 0.3331, 0.4259, 0.2617], ["Al", 0.2686, 0.9205, 0.0156], ["Al", 0.3815, 0.6861, 0.0904], ["O", 0.2022, 0.8188, 0.3759], ["Al", 0.7405, 0.8823, 0.2621], ["O", 0.1788, 0.2191, 0.5265], ["O", 0.3547, 0.84, 0.1229], ["Al", 0.5948, 0.6996, 0.9231], ["O", 0.3535, 0.8915, 0.6066], ["O", 0.2015, 0.0068, 0.167], ["O", 0.7822, 0.8552, 0.1152], ["O", 0.6976, 0.388, 0.34], ["O", 0.2799, 0.8594, 0.8618], ["O", 0.8999, 0.8916, 0.4812], ["O", 0.3311, 0.06, 0.9635], ["Sc", 0.9217, 0.4219, 0.6964], ["O", 0.9048, 0.2431, 0.3261], ["Al", 0.8038, 0.3093, 0.4282], ["Al", 0.1782, 0.1299, 0.394], ["Al", 0.3674, 0.4117, 0.8255], ["Al", 0.6041, 0.2977, 0.2467], ["O", 0.1955, 0.4377, 0.1788], ["O", 0.9799, 0.0487, 0.1566], ["O", 0.788, 0.7423, 0.3217], ["Al", 0.3537, 0.5412, 0.6137], ["Al", 0.204, 0.4053, 0.029], ["O", 0.5274, 0.2114, 0.9835], ["Al", 0.864, 0.1495, 0.2044], ["O", 0.116, 0.8832, 0.0132], ["O", 0.4664, 0.7216, 0.8478], ["Al", 0.9846, 0.5503, 0.9405], ["O", 0.6744, 0.5537, 0.925], ["O", 0.9632, 0.2509, 0.0949], ["O", 0.9802, 0.6856, 0.4522], ["Al", 0.0427, 0.8314, 0.4012], ["Al", 0.0573, 0.0499, 0.762], ["O", 0.7577, 0.1689, 0.4873], ["Al", 0.6383, 0.4849, 0.7878], ["O", 0.9705, 0.0483, 0.6343], ["O", 0.8936, 0.5664, 0.8122], ["Al", 0.9793, 0.5224, 0.4618], ["O", 0.7637, 0.5853, 0.4909], ["O", 0.2536, 0.6554, 0.5743], ["Sc", 0.0256, 0.3801, 0.2497], ["O", 0.2729, 0.6482, 0.994], ["Al", 0.7477, 0.4629, 0.0372], ["O", 0.4892, 0.5821, 0.545], ["O", 0.5855, 0.5971, 0.329], ["O", 0.6577, 0.7813, 0.524], ["Al", 0.635, 0.6318, 0.5669], ["O", 0.6028, 0.9284, 0.3291], ["O", 0.9059, 0.5164, 0.3095], ["Al", 0.0722, 0.7925, 0.8953], ["Al", 0.747, 0.9254, 0.9802], ["O", 0.8179, 0.0783, 0.9678], ["O", 0.3265, 0.299, 0.3745], ["O", 0.0389, 0.5333, 0.6161], ["Al", 0.9307, 0.2014, 0.9469], ["O", 0.6103, 0.0062, 0.989], ["O", 0.2883, 0.2738, 0.8015], ["O", 0.5404, 0.6917, 0.069], ["O", 0.3244, 0.5143, 0.3971], ["O", 0.7407, 0.3962, 0.7137], ["Al", 0.7988, 0.6919, 0.7783]]}, "run_times": ["r²SCAN and HSE06 on the channel's crystal in our DFT code (8 atoms): 44 s on 16 vCPUs (Intel Xeon).", "melt and quench of the insulator on the channel with PET-MAD, 10 runs (254 atoms): 1,307 to 1,928 s each on 16 vCPUs (AMD EPYC).", "r²SCAN relaxation of the stack in our DFT code, 10 runs (254 atoms): 185 to 404 s each on 16 vCPUs (AMD EPYC, Intel Xeon).", "melt, quench and vibrations of the glass with PET-MAD, on its energy's gradient, 6 runs (125 atoms): 2,994 to 4,761 s each on 4 vCPUs (AMD EPYC, Intel Xeon).", "r²SCAN relaxation of the glass in our DFT code, 6 runs (125 atoms): 98 to 219 s each on 16 vCPUs (AMD EPYC).", "levels of the glass in our DFT code, once with HSE06 and twice with dielectric-dependent PBE0, 6 runs (125 atoms): 138 to 210 s each on 16 vCPUs (AMD EPYC)."]}